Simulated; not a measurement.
{"formula": "Fe2CoPt4Cu", "space_group": "P4mm", "property": "orbital make-up of the electronic states", "method": {"name": "r²SCAN, with Löwdin's projections of the states", "program": "our DFT code", "known_error": "In our tests on 61 crystals, our DFT code and VASP agreed within 0.05 eV on a centre and 1 point on a share nine times in ten, but another choice of orbitals often changes a share by 10 to 60% of itself, and typically moves a centre by 0.1 eV, or by 0.3 for an early metal's d and 0.7 for a metal's p."}, "notes": ["Our DFT code projects the states on free atoms' orbitals, made orthogonal by Löwdin's method, and our own script averages over energy, so counts and shares are approximate.", "A shell's centre is the mean energy of the middle 80% of its filled states, over all its element's atoms, and its marks are the means around their 10% and 90% points. Its count includes its share of the bonds, so a formally empty shell has one too.", "Energies are from the Fermi level, and states are counted down to −12 eV. A shell may have gaps between its marks, so its centre is a mean and needn't be a level. Weight in a distant band can pull a mark far out, and the centre too.", "Densities of states are of both spins, and are converged to about 5%, except beside narrow peaks and in dips. Those at the Fermi level are averaged over about 0.1 eV, so beside a steep edge they take in its tail.", "The rest of the states lies in shells that aren't named, such as most elements' outer s, or in no orbital, as between the atoms. Most metals' empty p shells aren't projected on, so their neighbours' counts and shares take in part of that weight.", "These states are calculated without spin–orbit coupling, which would split Pt 5d.", "The remaining notes are on the crystal's structure and ground state.", "r²SCAN puts the magnetic metals Cr, Fe and Co too low in energy beside many of their compounds, so one that has been made can seem unstable, most of all where that element is among its competing phases.", "r²SCAN can give a metal moments that are too large, or that the real one lacks, and can choose the wrong order."], "structure": {"cell": {"a": 2.728, "c": 14.667}, "sites": [["Fe", "1a", 0, 0, 0], ["Fe", "1a", 0, 0, 0.2543], ["Co", "1a", 0, 0, 0.5065], ["Pt", "1b", 0.5, 0.5, 0.1275], ["Pt", "1b", 0.5, 0.5, 0.3813], ["Pt", "1b", 0.5, 0.5, 0.6272], ["Pt", "1b", 0.5, 0.5, 0.8763], ["Cu", "1a", 0, 0, 0.7513]], "relaxed_in": "r²SCAN", "starting_structure": "a calculated one, made by putting other elements into a structure from the Materials Project or the Crystallography Open Database and relaxing it with the learned potential PET-OMat"}, "values": {"filled_shells": {"Fe 3d": {"electrons_per_atom": 6.5, "centre_eV": -3.32, "lower_mark_eV": -5.6, "upper_mark_eV": -0.7}, "Co 3d": {"electrons_per_atom": 7.6, "centre_eV": -2.68, "lower_mark_eV": -5.1, "upper_mark_eV": -0.6}, "Pt 5d": {"electrons_per_atom": 9.1, "centre_eV": -3.63, "lower_mark_eV": -6.0, "upper_mark_eV": -1.2}, "Cu 3d": {"electrons_per_atom": 9.7, "centre_eV": -2.41, "lower_mark_eV": -4.3, "upper_mark_eV": -1.0}}, "states_at_the_fermi_level_per_eV_per_atom": 0.63, "mean_states_per_eV_per_atom_in_ranges_from_the_fermi_level": {"−1.5 to 0 eV": 1.12, "−0.3 to 0 eV": 0.72, "0 to 0.3 eV": 0.53, "0 to 1.5 eV": 0.69}, "shares_at_the_fermi_level_percent": {"Fe 3d": 33, "Pt 5d": 23, "Co 3d": 23, "Cu 3d": 4, "the rest": 17}, "states_at_the_fermi_level_per_eV_per_atom_of_its_element": {"Fe 3d": 0.82, "Co 3d": 1.15, "Pt 5d": 0.3, "Cu 3d": 0.19}}, "ground_state": {"method": "r²SCAN", "program": "our DFT code", "energy_above_hull_meV_per_atom": 53, "magnetic_order": "ferromagnetic"}, "notes_on_the_results": {"notes": ["Within 1.5 eV of the Fermi level the density of states, per eV and atom and averaged over about 0.1 eV, is highest (1.52) at the lower end of that range. Within 1.5 eV of the Fermi level it is lowest (0.44) at +0.40 eV."]}, "run_times": {"this_property": ["Our DFT code, r²SCAN single point with density of states (8 atoms, 507 k-points, 2,880-point k-mesh for the density of states, spin-polarised): 58 s on 16 vCPUs (AMD EPYC)."]}}